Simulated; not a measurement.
{"formula": "PbMgHgF6", "space_group": "P-31c", "property": "orbital make-up of the electronic states", "method": {"name": "r²SCAN, with Löwdin's projections of the states", "program": "our DFT code", "known_error": "In our tests on 61 crystals, our DFT code and VASP agreed within 0.05 eV on a centre and 1 point on a share nine times in ten, but another choice of orbitals often changes a share by 10 to 60% of itself, and typically moves a centre by 0.1 eV, or by 0.3 for an early metal's d and 0.7 for a metal's p."}, "notes": ["Our DFT code projects the states on free atoms' orbitals, made orthogonal by Löwdin's method, and our own script averages over energy, so counts and shares are approximate.", "A shell's centre is the mean energy of the middle 80% of its filled states, over all its element's atoms, and its marks are the means around their 10% and 90% points. Its count includes its share of the bonds, so a formally empty shell has one too.", "What a shell has below the lowest energy that is counted, as in the 2s bands of N, O and F, is left out, so its count can be short.", "Energies are from the valence-band top, and states are counted down to −12 eV, or −17 for Pb 6s and Hg 5d. A shell may have gaps between its marks, so its centre is a mean and needn't be a level. Weight in a distant band can pull a mark far out, and the centre too.", "The shares of the highest filled and the lowest empty state are means over any states that are degenerate with them. Those within 0.3 eV can differ, since a flatter band nearby can outweigh that state.", "These states are calculated without spin–orbit coupling, which would split Hg 5d and Pb 6p.", "The remaining notes are on the crystal's structure and ground state.", "Without spin–orbit coupling, the gap in r²SCAN of a halide of Tl or Pb is typically about 10% too narrow.", "With spin–orbit coupling a gap in r²SCAN is usually too narrow, so it needn't be nearer the real one than the gap without."], "caution": "Some of these results are doubtful; see the notes after them.", "values": {"filled_shells": {"Pb 6s": {"electrons_per_atom": 1.9, "centre_eV": -4.37, "lower_mark_eV": -6.5, "upper_mark_eV": -0.3}, "Pb 6p": {"electrons_per_atom": 0.6, "centre_eV": -3.39, "lower_mark_eV": -5.0, "upper_mark_eV": -2.1}, "Hg 5d": {"electrons_per_atom": 9.9, "centre_eV": -4.18, "lower_mark_eV": -5.3, "upper_mark_eV": -1.3}, "F 2p": {"electrons_per_atom": 5.7, "centre_eV": -2.79, "lower_mark_eV": -4.7, "upper_mark_eV": -1.3}}, "shares_within_0.3_eV_of_the_valence_band_top_percent": {"F 2p": 63, "Pb 6s": 26, "Hg 5d": 9, "the rest": 1}, "shares_within_0.3_eV_of_the_conduction_band_bottom_percent": {"F 2p": 20, "Pb 6p": 18, "Pb 6s": 1, "the rest": 62}, "shares_of_the_highest_filled_state_percent": {"F 2p": 64, "Pb 6s": 27, "Hg 5d": 8, "the rest": 1}, "shares_of_the_lowest_empty_state_percent": {"Pb 6p": 22, "F 2p": 17, "the rest": 60}}, "structure": {"cell": {"a": 5.702, "c": 9.994}, "sites": [["Pb", "2b", 0, 0, 0], ["Mg", "2c", "1/3", "2/3", 0.25], ["Hg", "2d", "2/3", "1/3", 0.25], ["F", "12i", 0.0413, 0.3769, 0.1393]], "relaxed_in": "r²SCAN", "starting_structure": "a calculated one from the Alexandria database"}, "ground_state": {"method": "r²SCAN", "program": "our DFT code", "energy_above_hull_meV_per_atom": 55, "magnetic_order": "none"}, "notes_on_the_results": {"notes": ["The rest of the states lies in shells that aren't named, such as most elements' outer s, or in no orbital, as between the atoms. At the conduction-band bottom it is so large that the named shells are a poor description. Most metals' empty p shells aren't projected on, so their neighbours' counts and shares take in part of that weight."]}, "run_times": {"this_property": ["Our DFT code, r²SCAN single point with density of states (18 atoms, 75 k-points, 726-point k-mesh for the density of states): 19 s on 16 vCPUs (Intel Xeon)."]}}